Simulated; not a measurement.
{"formula": "KF·2H2O", "space_group": "Pmc2_1", "property": "electronic permittivity and Born charges", "method": {"name": "HSE06 perturbation theory, with the ions held, on the structure from r²SCAN+rVV10", "program": "dft", "known_error": "In our tests of HSE06 on 19 crystals without moments, the electronic permittivity was typically 2% from the measured one, and at worst 35% too low, but no tested crystal was molecular or hydrogen-bonded."}, "notes": ["The indices and the reflectance, at normal incidence, hold well below the gap and above the vibrations, and the polarisability is by Clausius and Mossotti's relation. A single permittivity is a mean over directions, and the single index and the reflectance follow from the mean electronic permittivity. The principal indices are listed lowest first, and the birefringence is their spread.", "Tensors have x along a and y in the plane of a and b, and a Born tensor is that of the atom at its site's listed position, with a row for each direction of the field. An element's sites are numbered in the structure's order.", "The structure's stability wasn't tested in HSE06.", "The remaining notes are on the crystal's structure and ground state.", "The gap in r²SCAN+rVV10 is typically 20 to 30% too narrow, by our tests."], "structure": {"cell": {"a": 4.054, "b": 5.099, "c": 8.654}, "sites": [["K", "2a", 0, 0.1093, 0], ["O", "2a", 0, 0.3009, 0.2903], ["O", "2b", 0.5, 0.2068, 0.6048], ["H", "2b", 0.5, 0.2739, 0.7106], ["H", "2b", 0.5, 0.3621, 0.5386], ["H", "4c", 0.1906, 0.4054, 0.3228], ["F", "2b", 0.5, 0.4028, 0.893]], "relaxed_in": "r²SCAN+rVV10", "starting_structure": "a calculated one from the Materials Project"}, "values": {"electronic_permittivity": 1.86, "refractive_index": 1.37, "principal_refractive_indices": [1.359, 1.365, 1.371], "birefringence": 0.012, "reflectance_below_the_gap": 0.024, "electronic_polarisability_Å3_per_formula_unit": 4.77, "electronic_permittivity_tensor": [[1.86, 0, 0], [0, 1.85, 0], [0, 0, 1.88]], "born_charges_e": [{"site": "K", "mean": 1.13, "tensor": [[1.13, 0, 0], [0, 1.17, -0.01], [0, -0.02, 1.09]]}, {"site": "O1", "mean": -0.98, "tensor": [[-1.15, 0, 0], [0, -0.86, 0], [0, 0.01, -0.94]]}, {"site": "O2", "mean": -0.98, "tensor": [[-0.91, 0, 0], [0, -0.85, 0], [0, 0.06, -1.2]]}, {"site": "H1", "mean": 0.53, "tensor": [[0.34, 0, 0], [0, 0.34, 0.23], [0, 0.2, 0.91]]}, {"site": "H2", "mean": 0.51, "tensor": [[0.35, 0, 0], [0, 0.5, -0.31], [0, -0.35, 0.67]]}, {"site": "H3", "mean": 0.52, "tensor": [[0.75, 0.3, 0.17], [0.27, 0.43, 0.05], [0.16, 0.05, 0.38]]}, {"site": "F", "mean": -1.24, "tensor": [[-1.27, 0, 0], [0, -1.15, -0.11], [0, -0.14, -1.3]]}]}, "measured": ["Measured: refractive index 1.352 (at 589 nm)."], "ground_state": {"method": "r²SCAN+rVV10", "program": "dft", "energy_above_hull_meV_per_atom": 0, "magnetic_order": "none"}, "notes_on_the_results": {"notes": ["Light that passes straight through the layers has indices of 1.365 and 1.371, which differ by 0.006."]}, "run_times": {"this_property": ["HSE06 single point (16 atoms, 18 k-points): 9 s on 16 vCPUs (AMD EPYC).", "HSE06 DFPT permittivity and Born charges with their ground state (16 atoms, 18 k-points, further k-points of its own for the field's response): 25 s on 16 vCPUs (AMD EPYC).", "Together these used 9.1 vCPU-minutes."]}}